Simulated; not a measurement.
{"material": "amorphous SiO₂/largely crystalline HfO₂ with an oxide layer of 75% Al and 25% Sc", "family": "dipole layers between amorphous silica and largely crystalline hafnia", "design": {"dopant": "Sc", "codopant": "Al", "share": 75}, "added_cations_1e14_per_cm2": {"Al": 5.44, "Sc": 1.81}, "method": "Learned potentials made this structure. NEP89 quenched the two films, and PET-MAD relaxed them, and then, with every mass set to 25 u, melted the middle of the stack at 5000 K, held it at 3200 K for 4.5 ps, cooled it to 1400 K in 9 ps and then to 100 K, and relaxed it. r²SCAN in our DFT code at 500 eV (PAW, Γ point, dipole correction) then relaxed it for up to 12 steps, towards 0.12 eV/Å. Atoms tagged 0 stayed where the potentials put them, and those tagged 2 moved as one body. The undoped stacks' and crystalline oxides' values were calculated beforehand in our DFT code, with the same PAW files. A threshold shift is the vacuum step of a blank, which is the same stack with a layer of HfO₂, less this stack's.", "check_against_measurements": {"summary": "This method missed its check against measured shifts twice. At first, against the stack with no layer, only three of La, Al, Y, Mg and Sc had the right sign, where four were asked. The blank was brought in after that, and Ti, Ta, Sr and three lanthanides were tried, the last with Y standing in for them in the melt. Differences between layers were then 0.32 V off (root mean square), where 0.25 was allowed and predicting no change gives 0.44. Against the blank, ten of the 11 shifts were too negative, and two of the three measured as positive weren't reproduced. The most negative shift was about twice the largest reported for it, and for the four new elements with negative measured shifts, differences were no better than predicting none. So the check supports a large change's direction, and not its size. Most measured doses are unknown, and two values are inferred from abstracts. The other elements, and the gap, thickness and energy, are unchecked.", "properties": {"threshold shift": {"bar": "missed, with differences between layers 0.32 V off, where 0.25 was allowed and predicting no change gives 0.44, and two of three measured positive shifts not reproduced", "least_change_taken_as_resolved": "0.75 V"}}}, "limits": "There is no silicon channel, gate metal or fixed charge, and the layer was put at the interface by hand. The potentials have no explicit long-range electrostatics. PET-MAD's energies favour large dipoles more than r²SCAN's do, so it probably exaggerates differences between layers. The slab's free faces can set its gap. The melt's height is fixed by an assumed volume for each oxide, which the added thickness mostly repeats.", "zero_of_the_shifts": "The blank only adds HfO₂ to HfO₂, which should shift nothing, yet its vacuum step lies 0.26 ± 0.05 V from that of the stack with no layer, for an unknown cause. So the zero of these shifts is unsure by about that much, and those from the blank were mostly more negative than the measured ones.", "cells": 128, "threshold_shift_V": {"mean": 0.098, "standard_error": 0.076}, "added_thickness_angstrom": {"mean": 1.987, "standard_error": 0.021}, "slab_gap_r2SCAN_plus_HSE06_opening_eV": {"mean": 4.956, "standard_error": 0.046}, "energy_per_cation_from_crystalline_oxide_eV": {"mean": 0.401, "standard_error": 0.033}, "single_cells_shifts_V": [-0.47, -0.79, -0.98, -0.5, -0.55, 1.93, -0.1, 0.92, -0.38, 0.47, -0.92, -0.76, -1.06, -1.22, 1.33, -0.12, -1.29, -0.25, 1.65, -1.33, -0.52, -0.81, 0.73, -0.45, 0.9, 1.12, -0.18, -0.36, 1.2, 0.51, 1.35, -1.3, -0.5, 0.04, 1.65, -0.33, 0.05, -0.55, 1.16, 0.04, 1.24, 1.3, 1.17, 0.43, -0.51, 2.06, 1.31, 0.85, -0.78, 0.16, -0.77, 0.09, 0.2, 0.34, 0.45, 0.35, 0.07, -1.76, 1.23, -0.04, 0.12, 0.61, 0.21, -0.18, -0.4, 0.74, 0.04, 0.26, -0.03, -0.5, 0.71, 1.08, 0.37, 0.29, 0.04, -2.21, -0.89, -0.31, -0.54, 1.19, -0.86, 1.79, 0.23, -0.51, -0.15, -0.24, 2.85, 1.44, -0.44, 0.25, 0.56, 0.55, -1.17, -1.34, 0.39, 0.08, -1.21, 1.17, -0.07, 0.92, -0.26, 0.06, 0.04, 0.16, 1.01, 0.67, 0.33, -0.1, -0.14, -1.06, -0.19, -0.32, -0.72, 0.97, 0.51, 1.2, -0.15, -0.73, 0.35, -0.99, 0.16, 0.34, 1.09, -0.63, -0.02, 0.13, -0.98, 0.32], "report": "Means over 128 cells, each ± its standard error. Learned potentials melted, quenched and relaxed them, and r²SCAN relaxed their middles further.\nThreshold shift from the blank: +0.10 ± 0.08 V. Single cells scatter by 0.86 V, with quartiles of −0.50, +0.05 and +0.62 V.\nThat is a dipole of +0.04 ± 0.03 D for each added cation, counted positive where the hafnia's side is positive.\nFrom the stack with no layer, the shift would be +0.36 ± 0.07 V. The check against measurements didn't settle which zero is better.\nFormal ionic charges on the same atoms, with no electronic screening, would give +0.06 ± 0.28 V from the blank.\nIn 4 of the cells, HSE06 at fixed atoms moves the shift by −0.04 ± 0.02 V. That isn't included.\nMeasured with Al alone, in other stacks: +40 mV for each 10¹⁴/cm² (Suarez-Segovia et al., IEEE Electron Device Letters), and +0.12 V for 0.56 nm of its oxide (Zheng et al., IEEE Transactions on Electron Devices, 2022).\nMeasured with Sc alone, in other stacks: −0.05 V for a whole film of its oxide, with fixed charge taken out (Adachi et al., ECS Transactions 11(4), 157, 2007).\nAl: effective coordination number 4.1, with Al–O bonds of 1.79 Å. Of its oxygens, 40% also bind Si and 58% Hf. Its depths have a standard deviation of 1.8 Å.\nSc: effective coordination number 4.5, with Sc–O bonds of 2.06 Å. Of its oxygens, 40% also bind Si and 57% Hf. Its depths have a standard deviation of 1.8 Å.\nAgainst the stack with no layer, Si–O–Si bridges change by −2.6 ± 0.2 a cell, and oxygens on just one Si by +5.1 ± 0.4. Against the blank, whose HfO₂ itself opens about two bridges, they change by −0.5 ± 0.2 and +1.0 ± 0.4.\nThickness added to the stack with no layer: +1.99 ± 0.02 Å. The melt was held 1.99 Å taller, by an assumed 27.4 Å³ for each added cation with its oxygen, so this thickness mostly repeats an input.\nGap of the whole slab: 4.96 ± 0.05 eV, against 5.09 in the blank. It is r²SCAN's mean of 3.86 eV, plus the 1.10 eV that HSE06 adds in 4 of the cells.\nIn r²SCAN the highest filled state lies 95% on O, with 25% in the two unmelted outer layers. In r²SCAN the lowest empty state lies 48% on Hf, 39% on O, 11% on Sc, with 60% in the two unmelted outer layers. A state's shares are as our DFT code divides it among the atoms, and another division would give other shares.\nEnergy to take in a cation from Al₂O₃ (space group 167, relaxed in r²SCAN in VASP) and Sc₂O₃ (space group 206, relaxed in r²SCAN in VASP): +0.40 ± 0.03 eV. It includes what the fast quench leaves in the glass.\nr²SCAN's root mean square force on the melted atoms was 0.18 eV/Å before it relaxed them. The largest force left in a cell has a median of 0.10 eV/Å, and is at most 3.24.", "run_times": ["melt and quench of 2 cells with the learned potential PET-MAD, 64 runs (164 atoms): 2,439 to 7,395 s each on 4 vCPUs (AMD EPYC, Intel Xeon).", "r²SCAN relaxation in our DFT code, 128 runs (164 atoms): 96 to 941 s each on 16 vCPUs (AMD EPYC, Intel Xeon).", "HSE06 single point in our DFT code, 4 runs (164 atoms): 360 to 808 s each on 16 vCPUs (AMD EPYC, Intel Xeon)."]}